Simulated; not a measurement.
{"formula": "K2ReI6", "space_group": "P2_1/c", "property": "a calculation that gave no result", "of": {"calculation": "magnetocrystalline anisotropy", "settings": {"functional": "r2SCAN", "self-consistent": false}}, "method": {"name": "magnetocrystalline anisotropy, for the crystal as relaxed in r²SCAN+rVV10", "program": "dft"}, "notes": ["The remaining notes are on the crystal's structure and ground state.", "Without a U, the gap in r²SCAN+rVV10 of a compound with moments on an open d shell can be several times too narrow.", "With spin–orbit coupling a gap in r²SCAN+rVV10 is usually too narrow, so it needn't be nearer the real one than the gap without.", "The magnetic orders were compared without spin–orbit coupling, which is strong on Re, and can change which is lowest.", "r²SCAN+rVV10 can choose the wrong magnetic order, or give one to a crystal that really has none."], "caution": "The crystal's structure or ground state is in some doubt; see the notes after the results.", "structure": {"cell": {"a": 7.733, "b": 7.987, "c": 13.521, "beta": 124.38}, "sites": [["K", "4e", 0.2763, 0.0705, 0.7504], ["Re", "2a", 0, 0, 0], ["I", "4e", 0.1691, 0.5001, 0.7405], ["I", "4e", 0.2215, 0.7146, 0.0296], ["I", "4e", 0.3247, 0.1932, 0.0365]], "relaxed_in": "r²SCAN+rVV10", "starting_structure": "a measured one from the Crystallography Open Database"}, "ground_state": {"method": "r²SCAN+rVV10", "program": "dft", "energy_above_hull_meV_per_atom": 0, "magnetic_order": "antiferromagnetic"}, "notes_on_the_results": {"notes": ["The anisotropy is not settled, since second variation comes out unstable, and self-consistent runs alone aren't made for an order of so low a symmetry. The finest k-mesh has 18 points, with a smearing of 0.05 eV. An unstable response may be the method's fault, or the calculated collinear order may be no minimum.", "The remaining notes are on the crystal's structure and ground state.", "The crystal's relaxation began in space group Pc with 18 atoms in the primitive cell, and ended within 0.03 Å of the higher symmetry of space group P2_1/c.", "The ground state's band edges weren't searched for again with spin–orbit coupling, so its gap with that may be too wide."]}, "run_times": {"this_calculation": ["r²SCAN single point with force-theorem magnetic anisotropy, stopped by an error, 3 runs (18 atoms, 18 k-points, spin-polarised): 85 s to 2.7 min each on 16 vCPUs (AMD EPYC), summing to 6.3 min.", "r²SCAN single point (18 atoms, 18 k-points, spin-polarised): 40 s on 16 vCPUs (AMD EPYC).", "pymatgen, Ewald sums of magnetic dipoles: 1 s on 4 vCPUs (AMD EPYC).", "Together these used 1.9 vCPU-hours."]}}